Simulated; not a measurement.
{"formula": "Tl3Cr2Cl7", "space_group": "I4/mmm", "property": "band gap", "method": {"name": "HSE06, without phonons or spin–orbit coupling", "program": "dft", "known_error": "In our tests HSE06 and r²SCAN disagreed on which magnets are half-metals, as on Co₂MnSi and Co₂FeSi, and we have no test of one spin's gap against measurement."}, "notes": ["HSE06 exaggerates a metal's splitting of the spins, and can make a half-metal of one that really has no such gap, or no moments.", "The calculation keeps the crystal's symmetry, so it could miss a gap that needs orbitals or charges to order, or atoms to pair.", "The remaining notes are on the crystal's structure and ground state.", "r²SCAN+U+rVV10 can choose the wrong magnetic order, or give one to a crystal that really has none."], "caution": "Some of these results are doubtful; see the notes after them.", "values": {"band_gap_eV": 0.0, "gap_of_one_spin_eV": 5.04, "sizes_of_the_largest_moments_within_atomic_spheres_μB": {"Cr": 3.54}}, "structure": {"cell": {"a": 4.913, "c": 25.44}, "sites": [["Tl", "2a", 0, 0, 0], ["Tl", "4e", 0, 0, 0.1825], ["Cr", "4e", 0, 0, 0.4026], ["Cl", "2b", 0, 0, 0.5], ["Cl", "4e", 0, 0, 0.3058], ["Cl", "8g", 0, 0.5, 0.095]], "relaxed_in": "r²SCAN+U+rVV10 (U = 1 eV on Cr)", "starting_structure": "a calculated one from the Alexandria database"}, "ground_state": {"method": "r²SCAN+U+rVV10", "program": "dft", "energy_above_hull_meV_per_atom": 22, "band_gap_eV": 0.0, "band_gap_with_spin_orbit_eV": 0.0, "magnetic_order": "ferromagnetic", "kind_of_order_is_decided_in_this_method": false}, "notes_on_the_results": {"notes": ["Those differ slightly, which adds to the error of any difference between the runs, and can by itself fail a check.", "It is a half-metal in HSE06: the minority spin has a gap of 5.04 eV, with the Fermi level about 2.9 eV above the gap's lower edge.", "In r²SCAN+U+rVV10 it is a half-metal too.", "The remaining notes are on the crystal's structure and ground state.", "The magnetic order is undecided, since the lowest states are too close to rank with confidence.", "The Cr ions lie on a symmetry axis and, by a rough count from the net moment, may have their d level partly filled, and no run started from a Jahn–Teller distortion that alternates from ion to ion. So r²SCAN+U+rVV10 could have missed a gap that needs such a distortion, or an order of the orbitals or charges.", "The crystal comes out as a metal with its U, which suits insulators: a U favours moments, and an order of charges or orbitals that would open a gap can be missed."]}, "run_times": {"this_property": ["HSE06 single point with band energies (12 atoms, 64 k-points, bands at 4 k-points, spin-polarised): 90 s on 16 vCPUs (Intel Xeon).", "HSE06 single point with band energies (12 atoms, 64 k-points, bands at 4 k-points, spin-polarised): 62 s on 32 vCPUs (Intel Xeon).", "PBEsol+U single point (12 atoms, 9 k-points, spin-polarised): 12 s on 4 vCPUs (Intel Xeon).", "PBEsol+U search for the lowest filling of the orbitals (12 atoms, 9 k-points, spin-polarised, light settings): 1.7 min on 4 vCPUs (Intel Xeon).", "PBEsol+U single point (12 atoms, 9 k-points, spin-polarised): 8 s on 4 vCPUs (Intel Xeon).", "Together these used 65 vCPU-minutes."]}}